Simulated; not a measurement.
{"formula": "Ag2CuTaTe4", "space_group": "P-42m", "property": "lattice thermal conductivity", "of": {"temperature_K": 300}, "method": {"name": "the phonons' Boltzmann equation with three-phonon, four-phonon and isotope scattering, and wave-like tunnelling between branches, on forces from r²SCAN+rVV10", "program": "The DFT code, phono3py 4.13 and FourPhonon 1.3, with our own scripts for the force constants", "known_error": "In our test of r²SCAN near 300 K on 44 crystals that are bonded in three dimensions, it lay typically 13% above single crystals' measured values and 50% above polycrystals', and one in ten was off by a factor of 2."}, "notes": ["Ag and Cu are ordered here on sites with like surroundings, over which a real sample may mix them at random. The conductivity is the ordered model's. Scattering by disorder is left out, so the disordered alloy's may be several times lower, above all where it mixes unlike masses.", "The conductivity is a mean over directions, for the perfect lattice as it is at 0 K, whether or not that survives to this temperature.", "The force constants were fitted to the forces in 140 randomly displaced supercells, with Born charges found by perturbation theory with r²SCAN.", "The strongest bonds set the cubic forces' share, which says little of a loosely held atom.", "The carriers' medians are weighted by the heat that each mode carries, and that of the free path needn't be the product of the other two. These medians follow whichever modes still carry the heat, so more scattering can raise them.", "Branches are counted from the lowest at each wavevector.", "The phonons' mesh has 1,331 wavevectors, and a listed mode's share of the heat is that of all its equivalent wavevectors together. The modes nearest Γ also stand for the longer waves that the mesh misses, so their shares, and those of the lowest frequencies, depend on the mesh. The four-phonon rates are sampled at random, so the lifetime and share of a mode that is scattered mostly that way can be far off.", "Tunnelling between branches is in the conductivity, and is left out of the shares of the heat and of the medians.", "Wavevectors q are in the reciprocal axes of the conventional cell.", "The values leave out spin–orbit coupling.", "The remaining notes are on the crystal's structure and ground state.", "r²SCAN+rVV10 puts Cu's and Ag's filled d levels too high, so such a compound's gap is typically 0.6 to 1.1 eV too narrow, and can close."], "structure": {"cell": {"a": 6.309, "c": 5.967}, "sites": [["Ag", "2e", 0.5, 0, 0], ["Cu", "1b", 0.5, 0.5, 0.5], ["Ta", "1d", 0.5, 0.5, 0], ["Te", "4n", 0.2587, 0.2587, 0.2683]], "relaxed_in": "r²SCAN+rVV10", "starting_structure": "a calculated one, made by putting other elements into a structure from the Materials Project or the Crystallography Open Database and relaxing it with the learned potential PET-OMat"}, "values": {"conductivity_W_per_m_K": 2.8, "conductivity_by_axis_W_per_m_K": {"a": 2.6, "b": 2.6, "c": 3.4}, "isotopically_pure_conductivity_W_per_m_K": 2.9, "conductivity_in_100_nm_grains_W_per_m_K": 1.3, "conductivity_by_axis_within_one_100_nm_grain_W_per_m_K": {"a": 1.2, "b": 1.2, "c": 1.6}, "frequency_below_which_heat_is_carried_in_100_nm_grains_cm-1": {"50%": 26, "90%": 52}, "percent_of_heat_by_the_lowest_three_branches_in_100_nm_grains": 80, "lattice_thermal_diffusivity_mm2_per_s": 2.1, "isochoric_heat_capacity_MJ_per_m3_K": 1.35, "heat_carriers": {"median_free_path_nm": 120, "median_speed_km_per_s": 1.3, "median_lifetime_ps": 86, "percent_of_heat_capacity_that_carries_half_the_heat": 0.6}, "frequency_below_which_heat_is_carried_cm-1": {"50%": 18, "90%": 41}, "percent_of_heat_by_frequency_cm-1": {"0 to 10": 16, "10 to 20": 37, "20 to 30": 26, "30 to 40": 9, "40 to 50": 5, "50 to 60": 2, "over 60": 4}, "percent_of_heat_by_branch": {"1": 35, "2": 28, "3": 27, "4": 4, "5": 1, "6": 1, "7 to 24": 4}, "modes_that_carry_the_most_heat": [{"branch": 1, "at": "q = (1/11, 0, 0)", "equivalent_wavevectors": 4, "frequency_cm-1": 5, "speed_km_per_s": 1.1, "lifetime_ps": 1100, "percent_of_heat": 4.3}, {"branch": 3, "at": "q = (1/11, 0, 1/11)", "equivalent_wavevectors": 8, "frequency_cm-1": 18, "speed_km_per_s": 2.4, "lifetime_ps": 110, "percent_of_heat": 3.9}, {"branch": 1, "at": "q = (1/11, 0, 1/11)", "equivalent_wavevectors": 8, "frequency_cm-1": 9, "speed_km_per_s": 1.3, "lifetime_ps": 360, "percent_of_heat": 3.8}, {"branch": 3, "at": "q = (1/11, 0, 0)", "equivalent_wavevectors": 4, "frequency_cm-1": 13, "speed_km_per_s": 2.6, "lifetime_ps": 160, "percent_of_heat": 3.7}, {"branch": 2, "at": "q = (1/11, 0, 0)", "equivalent_wavevectors": 4, "frequency_cm-1": 7, "speed_km_per_s": 1.4, "lifetime_ps": 510, "percent_of_heat": 3.2}, {"branch": 3, "at": "q = (0, 0, 1/11)", "equivalent_wavevectors": 2, "frequency_cm-1": 14, "speed_km_per_s": 2.7, "lifetime_ps": 200, "percent_of_heat": 2.7}, {"branch": 3, "at": "q = (1/11, 1/11, 1/11)", "equivalent_wavevectors": 8, "frequency_cm-1": 21, "speed_km_per_s": 2.3, "lifetime_ps": 88, "percent_of_heat": 2.5}, {"branch": 2, "at": "q = (1/11, 0, 1/11)", "equivalent_wavevectors": 8, "frequency_cm-1": 11, "speed_km_per_s": 1.6, "lifetime_ps": 170, "percent_of_heat": 2.5}], "heat_capacity_weighted_anharmonic_linewidth_percent_of_frequency": 1.9, "cubic_forces_at_classical_thermal_displacements_percent_of_harmonic": 20, "four_phonon_percent_of_heat_carrying_phonons_scattering": 17, "tunnelling_percent_of_conductivity": 1}, "ground_state": {"method": "r²SCAN+rVV10", "program": "dft", "energy_above_hull_meV_per_atom": 0, "magnetic_order": "none"}, "notes_on_the_results": {"notes": ["The conductivity would be 22% higher without four-phonon scattering, and 1% lower in the relaxation-time approximation.", "Our own correction for the longest sound waves, which phono3py's mesh samples poorly, gives 14% of the conductivity.", "The grains' walls are taken to scatter every phonon. The conductivity in grains includes 0.04 W/(m K) of tunnelling, which was calculated again with the walls' scattering added to the modes' widths. The values by axis within one grain include tunnelling.", "By the fitted force constants, the lowest optical mode at Γ is 38 cm⁻¹, with 56% of its kinetic energy on Ag and 44% on Te; and the lowest mode of the waves that double the cell, at X, is 20 cm⁻¹, moving the atoms mostly perpendicular to c, with 55% of its kinetic energy on Te, 19% on Ta, 15% on Ag and 12% on Cu. Under 40 cm⁻¹ the fit can be off by tens of cm⁻¹, and can hide a weak instability. A mode can be low because its atoms are heavy, so these shares needn't show which atom is held most loosely.", "A separate calculation of its harmonic spectrum, by frozen waves, found no imaginary mode at its own wavevectors."]}, "run_times": {"this_property": ["Drawing of randomly displaced supercells: 1 s on 4 vCPUs (Intel Xeon).", "r²SCAN+rVV10 single point, 124 runs: from 8 s (32 atoms, 2×2×2 k-mesh) to 30 s (40 atoms, 18 k-points) on 16 vCPUs (AMD EPYC), summing to 26 min.", "r²SCAN+rVV10 single point, 20 runs (24 atoms): from 17 s (2×2×2 k-mesh) to 24 s (9 k-points) on 4 vCPUs (AMD EPYC), summing to 7.0 min.", "r²SCAN DFPT permittivity and Born charges with their ground state (8 atoms, 54 k-points, further k-points of its own for the field's response): 50 s on 4 vCPUs (AMD EPYC).", "phono3py and FourPhonon, phonon Boltzmann transport with three-phonon scattering and randomly sampled four-phonon processes, after a fit of force constants to given forces (8 atoms, 1,331 three-phonon q-points): 3.5 min on 16 vCPUs (AMD EPYC).", "Together these used 8.4 vCPU-hours."]}}